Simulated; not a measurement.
{"formula": "BiGaO3", "space_group": "R3c", "property": "Raman spectrum", "method": {"name": "harmonic modes at Γ, from force constants, Born charges and Raman tensors by perturbation theory in r²SCAN, with Placzek's formula for a powder's areas at 532 nm and 300 K, off resonance", "program": "The DFT code, with our own scripts for the modes, their symmetries and their areas", "known_error": "In our tests on 40 insulators, half of 110 measured Raman lines were met within 1.4%, and nine in ten within 7%; the line of largest area was the one that is measured strongest in 8 of 10 crystals (whose spectra we took from memory), and no efficiency was set against a measured one."}, "notes": ["Strongest means of largest area. Widths aren't calculated, and a narrow line may stand taller.", "Only a few kinds of bond are examined in naming a mode's motion, so it may also stretch others.", "Polar modes are given at their transverse frequencies, with only the Raman area that is scattered within about 15 cm⁻¹ of those. Their longitudinal and oblique waves scatter at other frequencies, and are left out of the lines, the total and the shares.", "The vibrations are calculated without spin–orbit coupling, which can shift them with such heavy atoms.", "Stability away from Γ wasn't calculated.", "The remaining notes are on the crystal's structure and ground state.", "With spin–orbit coupling a gap in r²SCAN is usually too narrow, so it needn't be nearer the real one than the gap without."], "caution": "Some of these results are doubtful; see the notes after them.", "values": {"lines_allowed_by_symmetry": 13, "strongest_line_cm-1": 152, "strongest_line_percent_of_area": 31, "strongest_line_efficiency_1e-9_per_cm_per_sr": 650, "total_efficiency_1e-9_per_cm_per_sr": 2100, "lines": [{"frequency_cm-1": 81, "symmetry": "E", "area_percent_of_strongest": 34, "kinetic_energy_and_motion": "Bi 88%"}, {"frequency_cm-1": 137, "symmetry": "E", "area_percent_of_strongest": 92, "kinetic_energy_and_motion": "Bi 39%, O 31%, Ga 30%"}, {"frequency_cm-1": 152, "symmetry": "A1", "area_percent_of_strongest": 100, "kinetic_energy_and_motion": "O 42%, Ga 33%, Bi 25%"}, {"frequency_cm-1": 224, "symmetry": "A1", "area_percent_of_strongest": 1, "kinetic_energy_and_motion": "O 62%, Ga 31%"}, {"frequency_cm-1": 233, "symmetry": "E", "area_percent_of_strongest": 3, "kinetic_energy_and_motion": "Ga 61%, O 35%"}, {"frequency_cm-1": 262, "symmetry": "E", "area_percent_of_strongest": 21, "kinetic_energy_and_motion": "O 56%, Ga 43%"}, {"frequency_cm-1": 274, "symmetry": "E", "area_percent_of_strongest": 8, "kinetic_energy_and_motion": "O 83%"}, {"frequency_cm-1": 298, "symmetry": "A1", "area_percent_of_strongest": 52, "kinetic_energy_and_motion": "O 83%; stretches Ga–O"}, {"frequency_cm-1": 371, "symmetry": "E", "area_percent_of_strongest": 2, "kinetic_energy_and_motion": "O 96%"}, {"frequency_cm-1": 383, "symmetry": "E", "area_percent_of_strongest": 5, "kinetic_energy_and_motion": "O 93%"}, {"frequency_cm-1": 424, "symmetry": "E", "area_percent_of_strongest": "<1", "kinetic_energy_and_motion": "O 89%; stretches Ga–O"}, {"frequency_cm-1": 558, "symmetry": "E", "area_percent_of_strongest": 2, "kinetic_energy_and_motion": "O 97%; stretches Ga–O"}, {"frequency_cm-1": 574, "symmetry": "A1", "area_percent_of_strongest": 7, "kinetic_energy_and_motion": "O 99%; stretches Ga–O"}], "optical_modes_by_where_symmetry_allows_them": {"Raman and infrared": "4A1 + 9E", "neither Raman nor infrared": "5A2"}, "mean_electronic_permittivity": 5.51}, "structure": {"cell": {"a": 5.528, "c": 13.744}, "sites": [["Bi", "6a", 0, 0, 0], ["Ga", "6a", 0, 0, 0.2228], ["O", "18b", 0.1174, 0.3508, 0.2878]], "relaxed_in": "r²SCAN", "starting_structure": "a calculated one from the Materials Project"}, "ground_state": {"method": "r²SCAN", "program": "dft", "energy_above_hull_meV_per_atom": 51, "magnetic_order": "none"}, "notes_on_the_results": {"notes": ["The line at 137 cm⁻¹ is 92% as strong as the strongest, so a small error could make them change places.", "In the vibration at 152 cm⁻¹, with the largest move of an atom taken as 0.1 Å, the first-order changes of length include +0.01 to +0.02 Å for Ga–O (1.93 to 2.08 Å long, and changing most at 2.08) and −0.10 to +0.08 Å for Bi–O (2.27 to 2.52 Å long, and changing most at 2.52).", "The remaining notes are on the crystal's structure and ground state.", "Another structure of this formula, a measured one (COD 4002370) in space group Pcca, lies 35 meV per atom below the crystal.", "Without spin–orbit coupling, a wide gap in r²SCAN of an oxide of Bi is typically within about 10% of the measured edge of absorption."]}, "run_times": {"this_property": ["r²SCAN DFPT Γ-point phonons, permittivity and Born charges with their ground state (10 atoms, 4×4×4 k-mesh, further k-points of its own for the field's response): 15 s on 16 vCPUs (AMD EPYC).", "r²SCAN DFPT Raman tensors and χ⁽²⁾ with their ground state (10 atoms, 3×3×3 k-mesh, 4×4×4 k-mesh for the density and further k-points of its own for the field's response): 39 s on 16 vCPUs (AMD EPYC).", "Together these used 14 vCPU-minutes."]}}